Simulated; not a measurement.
{"formula": "Rb2GeAs2", "space_group": "Ibam", "property": "refractive index and optical absorption", "method": {"name": "r²SCAN+rVV10 by independent particles, moved to HSE06's gap, without excitons, local fields, phonons or spin–orbit coupling", "program": "dft", "known_error": "In our tests on 54 crystals with direct gaps over 1.2 eV, it missed the refractive index measured below the gap by 3% on average, while Abbe numbers were about a quarter too high, and absorption near the edge was often only half the measured."}, "notes": ["The onsets share the error of HSE06's gap. In our tests on 150 semiconductors to which it gave 1 to 4 eV, HSE06 missed the measured gap by 0.3 eV on average, and was up to about 1 eV too narrow in ionic ones.", "Coordinates of k are in the reciprocal axes of the conventional cell.", "The remaining notes are on the crystal's structure and ground state.", "The gap in r²SCAN+rVV10 is typically 20 to 30% too narrow, by our tests."], "values": {"refractive_index_at_long_wavelengths": 2.52, "electronic_permittivity": 6.37, "refractive_index_at_589_nm": 3.02, "refractive_index_at_589_nm_by_polarisation": {"along a": 2.81, "along b": 2.95, "along c": 3.29}, "birefringence_at_long_wavelengths": 0.402, "birefringence_at_589_nm": 0.482, "abbe_number": null, "onset_of_direct_absorption_at_1_per_μm_eV": 1.93, "onset_above_band_gap_eV": 0.31, "onset_of_direct_absorption_at_10_per_μm_eV": 2.23, "direct_absorption_at_589_nm_per_μm": 3.6, "efficiency_of_an_ideal_solar_cell_0.5_μm_thick_by_direct_absorption_percent": 19.3}, "structure": {"cell": {"a": 7.242, "b": 13.837, "c": 6.566}, "sites": [["Rb", "8j", 0.1649, 0.3563, 0], ["Ge", "4a", 0, 0, 0.25], ["As", "8j", 0.1669, 0.0995, 0]], "relaxed_in": "r²SCAN+rVV10", "starting_structure": "a calculated one from the Alexandria database"}, "ground_state": {"method": "r²SCAN+rVV10", "program": "dft", "energy_above_hull_meV_per_atom": 0, "magnetic_order": "none"}, "notes_on_the_results": {"notes": ["Every transition is moved up by 0.46 eV, which makes the least direct gap 1.91 eV, as in HSE06. The band gap in HSE06 is 1.62 eV, and without phonons nothing is absorbed between the two.", "The transition across r²SCAN+rVV10's least direct gap, at the zone-boundary point k = (0, 1, 0), is weak: its Kane energy 2|p|²/m is 0.30 eV, as a mean over polarisations (0.00 along a, 0.00 along b and 0.89 along c). The first transition at that point whose mean Kane energy is 1 eV or more lies 1.51 eV higher.", "Some polarisation reaches 1 per μm at 1.91 eV, and at 2.11 eV all of them do, a spread of 0.20 eV. By axis, it is first reached at 2.11 eV along a, 1.96 eV along b and 1.91 eV along c.", "Up to 9 eV, the mean ε₂, smoothed by 0.1 eV, has peaks of 2.4 at 2.3 eV, 12 at 4.0 eV and 5.5 at 7.0 eV.", "Light of 589 nm lies above the direct gap, so the index there is the real part of a complex one, which we haven't tested and which can change fast with the wavelength. The mean index doesn't rise from 656 nm to 486, where it is 2.90 and 2.85, so it has no Abbe number.", "Sunlight (AM1.5G) offers 24.9 mA/cm² above the band gap of 1.62 eV, of which a film 500 nm thick on a mirror, with no reflection at its front, absorbs 16.0 by direct transitions. With only the radiative loss of a perfect absorber with that gap, a film's efficiency would be 19.3%."]}, "run_times": {"this_property": ["HSE06 single point with band energies (10 atoms, 48 k-points, bands at 5 k-points): 14 s on 16 vCPUs (AMD EPYC).", "r²SCAN+rVV10 single point with independent-particle optics (10 atoms, 48 k-points, 119 bands, k·p interpolation between the k-points): 97 s on 4 vCPUs (Intel Xeon).", "r²SCAN+rVV10 single point with independent-particle optics (10 atoms, 48 k-points, 1 k-point for the optics, 17 empty bands): 42 s on 4 vCPUs (Intel Xeon).", "Together these used 13 vCPU-minutes."]}}